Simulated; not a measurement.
{"subject": "a clean grain boundary", "material": "Ta (bcc)", "boundary": "Σ83 (992)[1-10] symmetric tilt boundary", "method": "Plane-wave PAW DFT in our DFT code, at 0 K, without vibrations or spin–orbit coupling. The cell is a periodic bicrystal of 102 atoms, with two equivalent boundaries about 13 Å apart. r²SCAN relaxed its atoms (to 0.01 eV/Å, from a shaken start in place of the program's test for saddles) and its third vector, with the other two held at r²SCAN's bulk lattice. The boundary's energy is the bicrystal's excess over the perfect crystal, on the same k-points in the plane. The work of separation is the energy to part one boundary into two faces in the same repeat, so it has no plastic work and no larger reconstruction. The faces are as the cut leaves them, and may keep part of the boundary. r²SCAN relaxed the faces on a coarser mesh, and their energy is on the bicrystal's. The values in PBEsol and RPBE are single points on r²SCAN's structures, scaled evenly to each method's own bulk volume. The bicrystal's mesh has 54 k-points, a Gaussian smearing of 0.15 eV is extrapolated to none, and the smooth cutoff's middle is 450 eV in r²SCAN, 450 eV in PBEsol and 450 eV in RPBE. The search for lower electronic states was on for these energies.", "search": "Potentials only proposed the structures. 3,888 trials, many with annealing, varied the grains' slide and the boundary's number of atoms, in repeats of up to 2 coincidence cells. Most ran on the learned potential NEP89, and the learned potential PET-MAD ranked the best. The first two searches, which were independent, ended on the same energy. r²SCAN relaxed 6 candidates, and this is the lowest that ended soundly, or the simplest within 0.003 J/m² plus 0.7% of it. The cut is the weakest that the potential found among 97 flat and wavy ones, with the two weakest compared in r²SCAN.", "lab_check": "This sort missed its lab check, of clean boundaries in metals. The median of three of our higher-energy boundaries stood for a polycrystal. The energies were measured hot, and ours are at 0 K. Works of separation are unchecked.", "our_tests": "These are of samples from all our crystals. Of 62 boundaries searched again, about three times as long and from other seeds, 4 fell by 3 to 5% in energy and no other by over 1%. In 30, grains 1.7 times as thick changed the energy by 1.3% on average (at most 6.5%), and the excess volume by 0.03 Å (10% of its mean). Relaxing 13 again, with no symmetry and the program's own tolerances and test for saddles, left 12 within 0.5%, while one grain of the other transformed. On six, VASP's r²SCAN was within 3% of our DFT code's in the work of separation, and in the energy within 4%, or 0.003 J/m² for a twin of 0.02.", "doubts": ["Some of these results are doubtful; see the notes after them."], "geometry": {"relation": "The upper grain is the lower one turned by 180° about the boundary's normal.", "disorientation_deg": 17.9, "lower_grain's_directions": {"x": "[1-10]", "y": "[11-9]"}, "r²SCAN_lattice_constants_A": [3.305, 3.305, 3.305], "in_series": ["symmetric tilt about [1-10], at 162.1° (the tilt angle, which is 0° on (001))"]}, "boundary_energy_J_m2": {"r²SCAN": 1.218, "PBEsol": 1.256, "RPBE": 1.149}, "work_of_separation_J_m2": {"r²SCAN": 4.28, "PBEsol": 4.33, "RPBE": 3.63}, "agreement": "The methods agree on the sign of the boundary's energy, and span 9% of r²SCAN's value. The methods agree on the sign of the work of separation, and span 16% of r²SCAN's value.", "r²SCAN_plain_faces": {"about": "r²SCAN relaxed the perfect crystal's slab, 14 Å thick or more and in its smallest repeat, at the flat cut on this plane that the potential found weakest. Where the grains' planes differ, it's the mean of their two slabs. The work to those faces is the work of that cleaving less the boundary's energy.", "work_of_cleaving_the_perfect_crystal_J_m2": 5.48, "work_of_separation_to_those_faces_J_m2": 4.27}, "r²SCAN_form": {"about": "A bond joins atoms within 3.99 Å. An atom is disturbed if its nearest shells, of twelve or more atoms, lie, as a root mean square, over a tenth of the shortest bond from their places in either grain. A hole's radius is the distance from its middle to the nearest nucleus. Counts are for one boundary.", "excess_volume_A3_per_A2": 0.1, "repeat_in_coincidence_cells": 1, "repeat's_area_A2": 70.4, "the_boundary's_plane_is": "a glide plane", "disturbed_atoms_per_nm2": 37.0, "net_bonds_missing_per_nm2": 5.7, "bonds_cut_in_separation_per_nm2": 54.0, "shortest_distances_A": {"bicrystal": {"Ta–Ta": 2.57}, "bulk": {"Ta–Ta": 2.86}}, "roomiest_hole's_radius_A": {"bicrystal": 2.07, "bulk": 1.85}}, "r²SCAN_sites": {"about": "The 12 most disturbed of the boundary's unlike sites, and then the bulk's.", "columns": ["element", "height_over_the_boundary_A", "in_each_repeat", "bonds", "shortest_bond_A", "mean_bond_A", "voronoi_volume_A3", "bader_charge_e"], "rows": [["Ta", 1.67, 2, 12, 2.57, 2.96, 17.1, -0.31], ["Ta", 0.37, 2, 14, 2.77, 3.14, 19.9, 0.16], ["Ta", 0.39, 2, 13, 2.57, 3.02, 17.8, -0.15], ["Ta", 1.65, 2, 14, 2.67, 3.06, 17.7, 0.0], ["Ta", 0.48, 2, 13, 2.67, 3.01, 17.8, -0.14], ["Ta", 3.5, 2, 12, 2.57, 2.95, 17.4, -0.17], ["Ta", 0.55, 2, 14, 2.81, 3.09, 18.8, 0.05], ["Ta", 2.17, 2, 15, 2.92, 3.17, 19.6, 0.12], ["Ta", 1.88, 2, 15, 2.84, 3.16, 19.3, 0.08], ["Ta", 1.83, 2, 14, 2.78, 3.04, 17.7, 0.01], ["Ta", 1.9, 2, 14, 2.77, 3.06, 18.1, 0.02], ["Ta", 2.96, 2, 14, 2.69, 3.11, 18.8, -0.01], ["Ta", "bulk", null, 14, 2.86, 3.05, 18.0, 0.0]]}, "r²SCAN_other_forms": [{"repeat_in_coincidence_cells": 2, "boundary_energy_J_m2": 1.234, "excess_volume_A3_per_A2": 0.09}, {"repeat_in_coincidence_cells": 2, "boundary_energy_J_m2": 1.235, "excess_volume_A3_per_A2": 0.1}], "r²SCAN_structure": {"about": "The relaxed bicrystal, in Cartesian Å. One boundary lies at z = 13.19, and the other at about 0.", "cell": [[4.674, 0.0, 0.0], [0.0, 15.054, 0.0], [0.0, 0.0, 26.372]], "atoms": ["Ta 0.00 9.13 0.37", "Ta 2.34 14.18 0.39", "Ta 0.00 12.40 0.48", "Ta 2.34 10.85 0.55", "Ta 0.00 6.47 1.65", "Ta 2.34 8.18 1.67", "Ta 2.34 4.84 1.83", "Ta 2.34 1.54 1.88", "Ta 0.00 3.20 1.90", "Ta 0.00 14.87 2.17", "Ta 2.34 13.02 2.71", "Ta 0.00 11.37 2.96", "Ta 2.34 9.98 3.50", "Ta 0.00 8.29 3.71", "Ta 2.34 6.64 4.02", "Ta 0.00 5.03 4.14", "Ta 2.34 3.40 4.21", "Ta 0.00 1.76 4.34", "Ta 2.34 0.17 4.58", "Ta 0.00 13.59 4.85", "Ta 2.34 11.96 5.31", "Ta 0.00 10.27 5.67", "Ta 2.34 8.60 6.03", "Ta 0.00 7.00 6.30", "Ta 2.34 5.39 6.47", "Ta 0.00 3.76 6.59", "Ta 2.34 2.14 6.71", "Ta 0.00 0.52 6.89", "Ta 2.34 13.98 7.15", "Ta 0.00 12.31 7.51", "Ta 2.34 10.63 7.88", "Ta 0.00 8.99 8.33", "Ta 2.34 7.36 8.61", "Ta 0.00 5.76 8.84", "Ta 2.34 4.13 8.98", "Ta 0.00 2.49 9.05", "Ta 2.34 0.89 9.17", "Ta 0.00 14.29 9.48", "Ta 2.34 12.61 9.68", "Ta 0.00 11.22 10.23", "Ta 2.34 9.56 10.48", "Ta 0.00 7.71 11.02", "Ta 0.00 4.32 11.29", "Ta 2.34 5.98 11.30", "Ta 2.34 2.69 11.35", "Ta 2.34 14.40 11.52", "Ta 0.00 1.06 11.53", "Ta 2.34 11.73 12.64", "Ta 0.00 10.18 12.70", "Ta 2.34 8.40 12.79", "Ta 0.00 13.45 12.82", "Ta 0.00 5.92 13.55", "Ta 2.34 0.88 13.58", "Ta 0.00 2.65 13.67", "Ta 2.34 4.21 13.73", "Ta 0.00 8.58 14.84", "Ta 2.34 6.87 14.85", "Ta 2.34 10.22 15.02", "Ta 2.34 13.51 15.07", "Ta 0.00 11.85 15.08", "Ta 0.00 0.19 15.35", "Ta 2.34 2.03 15.90", "Ta 0.00 3.69 16.15", "Ta 2.34 5.08 16.69", "Ta 0.00 6.77 16.90", "Ta 2.34 8.42 17.20", "Ta 0.00 10.02 17.32", "Ta 2.34 11.66 17.39", "Ta 0.00 13.29 17.53", "Ta 2.34 14.89 17.76", "Ta 0.00 1.46 18.04", "Ta 2.34 3.10 18.49", "Ta 0.00 4.79 18.86", "Ta 2.34 6.45 19.22", "Ta 0.00 8.05 19.48", "Ta 2.34 9.67 19.66", "Ta 0.00 11.29 19.78", "Ta 2.34 12.91 19.90", "Ta 0.00 14.53 20.07", "Ta 2.34 1.07 20.34", "Ta 0.00 2.74 20.70", "Ta 2.34 4.43 21.06", "Ta 0.00 6.07 21.52", "Ta 2.34 7.70 21.79", "Ta 0.00 9.29 22.03", "Ta 2.34 10.92 22.16", "Ta 0.00 12.56 22.24", "Ta 2.34 14.16 22.35", "Ta 0.00 0.76 22.66", "Ta 2.34 2.45 22.87", "Ta 0.00 3.84 23.41", "Ta 2.34 5.49 23.66", "Ta 0.00 7.34 24.20", "Ta 0.00 10.73 24.48", "Ta 2.34 9.07 24.49", "Ta 2.34 12.36 24.54", "Ta 2.34 0.65 24.70", "Ta 0.00 14.00 24.72", "Ta 2.34 3.32 25.82", "Ta 0.00 4.87 25.89", "Ta 2.34 6.65 25.98", "Ta 0.00 1.61 26.00"]}, "notes_on_the_results": {"doubts": ["The grains are distorted even in their middles (an atom's neighbours lie up to 0.16 Å from their places), so the two boundaries interact. ", "Its other forms may differ from it only in their grains' thickness."]}, "run_times": ["search for the boundary's low forms, on the learned potential NEP89 (in LAMMPS) and the learned potential PET-MAD, 2 runs: 1,056 to 1,094 s each on 16 vCPUs (AMD EPYC, Intel Xeon).", "r²SCAN relaxation of the bulk, in our DFT code (1 atoms): 16 s on 16 vCPUs (AMD EPYC).", "r²SCAN relaxation of one form of the boundary, with single points of it and of the perfect crystal, in our DFT code, 3 runs (198 to 214 atoms): 1,085 to 1,374 s each on 32 vCPUs (AMD EPYC).", "r²SCAN relaxation of one form of the boundary, with single points of it and of the perfect crystal, in our DFT code, 3 runs (100 to 104 atoms): 572 to 876 s each on 16 vCPUs (AMD EPYC 9755, AMD EPYC 9R45, Intel Xeon 6975P-C).", "r²SCAN single points of the bicrystal and the perfect crystal, in our DFT code, 3 runs (102 to 214 atoms): 75 to 241 s each on one H100.", "search for the weakest cut, on the learned potential PET-MAD (102 atoms): 73 s on 16 vCPUs (AMD EPYC).", "r²SCAN relaxation and single point of the cleaved cell, in our DFT code, 3 runs (55 to 102 atoms): 90 to 157 s each on one H100.", "PBEsol relaxation of the bulk, in our DFT code (1 atoms): 15 s on 16 vCPUs (AMD EPYC).", "PBEsol single points of the bicrystal and the perfect crystal, in our DFT code (102 atoms): 36 s on one H100.", "PBEsol single point of the cleaved cell, in our DFT code (102 atoms): 35 s on one H100.", "RPBE relaxation of the bulk, in our DFT code (1 atoms): 19 s on 16 vCPUs (AMD EPYC).", "RPBE single points of the bicrystal and the perfect crystal, in our DFT code (102 atoms): 38 s on one H100.", "RPBE single point of the cleaved cell, in our DFT code (102 atoms): 41 s on one H100.", "search for the perfect crystal's weakest flat cut, on the learned potential PET-MAD (55 atoms): 26 s on 8 vCPUs (AMD EPYC)."]}